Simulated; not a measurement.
{"film": "amorphous In–Ga–Zn oxide (In:Ga:Zn = 4:1:1)", "defect": "one N in place of an O", "series": "N atoms in place of O in amorphous In–Ga–Zn oxide (In:Ga:Zn = 4:1:1), from site to site", "method": "Plane-wave PAW DFT in our DFT code, at the one k-point (¼, ¼, ¼) and at the film's own fixed lattice. r²SCAN found the structures, with the middle of a smooth cutoff at 330 eV in the searches and then at 540 eV. HSE06, DD-PBE0 and HISS are single points at those structures, at 510 eV. DD-PBE0 has 1/ε∞ = 0.257 of exact exchange, by the film's calculated ε∞, and HISS is a double range-separated hybrid. An even number of electrons was relaxed without spin, and then tested for a lower magnetic state in r²SCAN, but not in the hybrids. \"HSE06, relaxed\" is no single point, but has each structure converged again in HSE06. At each charge DFT relaxed starting structures about the site. Where a first round of those gave a form of the wanted sort, with an even number of electrons, a learned potential proposed more. The lowest form of that sort was taken, which needn't be the lowest in the cell. Where hops were searched, it then settled, step by step, into any lower minimum that it reaches with its charge kept, either over less than 0.2 eV or, if that minimum is no hop away, by a way no higher than its lowest hop. The film wasn't annealed about it. At −1 it's the ion N³⁻ at the chosen O's site, or within 2.5 Å of it. At 0 that N has one hole, and at +1 it's bonded to a neighbouring O, wherever the two then lie. A lone N with two holes, or one that is bonded to several O, wasn't searched. A single hole counts as trapped if two atoms have at least 0.45 of its spin in r²SCAN, by Hirshfeld's moments. r²SCAN tends to spread a hole, and to distort the film too little about it. It may find none where a hybrid would, and the hybrids' single points may bind one too weakly. That, or a missed form, would make the correlation energy U too low. A formation energy has the Fermi level at the same method's conduction edge, counts N from ½N₂ and O from ½O₂ at rest, and has Kumagai and Oba's correction for a charge's images. A level (q/q′) is the Fermi level at which those charges' lowest forms tie. Unless they say otherwise, levels are counted from the same method's conduction edge in the perfect cell, with its atoms at rest, so a positive one is in the band. The valence edge is that cell's highest filled level, and a level under it means that the holes would rather be in the band. Two charges' forms may lie at different places, and what is calculated from both then includes the energy of that move. The edges are from a 2×2×2 mesh through Γ. Electrons that spread over more than a quarter of the atoms are the band's, and give no value. Atoms' charges and spins, lengths and harmonic wavenumbers are r²SCAN's, the last with all but the defect's own atoms held. A free energy adds the ideal gases, those atoms' modes and an O₂'s spin states, less the chosen O's three modes for each O of the film that those atoms include or replace, and no other change in the film's vibrations or edges. To see whether the glass itself had relaxed, each of r²SCAN's forms was undone and relaxed, which can miss a gain. A form one hop away wasn't, and may include one. It's the end of a hop that was recorded, and others may end lower. In, Ga and Zn count as bonded to O, F or N within 2.65, 2.35 and 2.5 Å, and to Cl within 0.35 more. Two anions are bonded within 2.1 Å, or 2.3 with Cl. A metal's count of O leaves out an added O₂. Its bond to O is broken or made if it passes that length by 0.15 Å on both sides. Coordinates are in Å from the middle of the defect's anions, or from the O that has most of a lone hole, as are a form's distances to the chosen site and to other forms. The film's change leaves out any atom that is added or taken out, with its bonds.", "film's_making": "The film is modelled by 7 cubic, periodic and stoichiometric cells of 174 atoms, with no surface and no hydrogen of their own. A learned potential cooled each from a melt, at 10 K/ps from 1,900 to 700 K, at no pressure. 1 more of this film's cells was dropped for beginning to crystallise. r²SCAN relaxed the cells to zero pressure, though a cube keeps a shear stress of about 1 GPa, and aged them: it put a vacancy (neutral, and +2) or a proton at each O, or a hydride beside each metal atom, relaxed, undid that and relaxed again, and kept any form that was over 0.04 eV lower with no O–O or metal–metal bond. A wider search can still find lower ones. A sputtered or ALD film isn't made so, and its structure may differ.", "known_errors": "At 30 sites of ten such defects in three compositions, r²SCAN's search was repeated with up to twice the starts and other random shakes. Of their 55 forms, 51 kept their energy within 0.05 eV. The other four differed by 0.3 to 0.5 eV (20 to 35% of r²SCAN's mean gap), two each way, so a search can miss a lower form. In cells four times as large, relaxed again in r²SCAN at the lower cutoff and with no new search, 55 formation energies moved by 0.13 eV, and 39 levels by 0.12 (root mean squares; both about 9% of that gap). Those of charged added O, of two holes and of two trapped electrons moved by up to 0.5. At the same structures, 16 r²SCAN levels differed in VASP by 0.04 eV, and 47 formation energies by 0.08 (root mean squares; 3 and 6% of that gap). From each method's conduction edge, 27 two-electron levels of added O, and of N, F or Cl in an O's place, lay on average 0.60 eV higher in r²SCAN than in the RPA with G₀W₀'s edge, and 0.42 higher in HSE06 (20 and 14% of G₀W₀'s gap). DD-PBE0's and HISS's differed from the RPA's by 2 and 4% of it (root mean squares).", "lab_check": "No energy or level of this defect in an amorphous film was compared with a measurement, so those and their trends with composition are unchecked. In crystals, the enthalpies of making Zn₃N₂, GaN and InN from their metals' oxides and N₂, with O₂ given off, were compared with measured ones, at 298 K and with r²SCAN's harmonic modes. HSE06's were 8% too low (0.39 eV for each N; a root mean square), which misses our bar of 0.2 eV, DD-PBE0's 8%, r²SCAN's 6% and HISS's 3%. HSE06's changes between metals were off by 22% of the measured changes, within our bar of 50%. In crystalline ZnO, the (0/−1) level's depth under the conduction edge was compared with a measured optical threshold. HSE06's was 45% too shallow (0.95 eV), which misses our bar of 0.3 eV, r²SCAN's 72%, DD-PBE0's 30% and HISS's 27%, though a threshold can overstate a level's depth. There HSE06 puts most of the neutral form's hole on N, as is observed. The level's change between oxides is unchecked. HSE06's gap of amorphous InGaZnO₄ is 21% under measured ones, and DD-PBE0's and HISS's are 8 to 9% over.", "cell": {"atoms": "In48 Ga12 Zn12 O102", "side_Å": 13.17, "film's_density_g/cm³": 6.37}, "site": "cell 6, site 86 (In3Zn), an O that was chosen at random, apart from its cell's others", "that_O_in_the_perfect_film": {"its_metals_(and_how_many_O_each_has)": "Zn at 2.02 Å (4 O), In at 2.16 Å (5 O), In at 2.16 Å (6 O), In at 2.39 Å (7 O)", "Bader_charge_e": -1.29, "electron's_potential_energy_over_the_mean_at_O_eV": 0.19, "atoms_within_3.5_Å_of_it_xyz": "O 0.00 0.00 0.00; Zn -0.58 -1.87 -0.49; In 0.20 1.49 1.55; In -0.55 1.41 -1.54; In 2.14 -0.57 -0.90; O 0.80 -1.86 -2.01; O 2.76 0.42 0.83; O 1.56 1.22 -2.15; O 0.38 2.95 -0.01; O 1.09 0.21 2.95; O -2.47 -1.07 1.65; O -2.71 1.28 -1.07; O -1.01 0.15 -3.10; Ga 2.31 -0.96 2.15; O -2.49 -1.87 -1.17; O 2.37 -2.21 0.74; O -1.87 2.19 1.93"}, "cell's_gap_eV": {"r²SCAN": 1.11, "HSE06": 2.15, "DD-PBE0": 2.91, "HISS": 3.1, "HSE06, relaxed": 2.23}, "calculated_static_permittivity_in_the_correction": 14.0, "charges": [{"charge": "+1", "starting_structures": "33, of which 2 shared their charge with a band, or had no bond to hold it", "it_is": "N bonded to an O", "bonds": ["O–N at 1.546 Å"], "its_anions": [{"atom": "O", "its_metals_(and_how_many_O_each_has)": "In at 2.05 Å (6 O), Ga at 2.07 Å (5 O), In at 2.41 Å (5 O)", "Bader_charge_e": -0.94}, {"atom": "N", "its_metals_(and_how_many_O_each_has)": "Zn at 2.00 Å (3 O), In at 2.17 Å (5 O), In at 2.20 Å (5 O)", "Bader_charge_e": -0.86}], "from_the_chosen_site_Å": 0.75, "film's_change": {"furthest_move": "O by 1.45 Å", "move_over_0.5_Å": "3 O", "bonds_broken": "3 In–O", "bonds_made": "1 In–O and 1 Zn–O"}, "atoms_within_3.5_Å_xyz": "O 0.76 0.02 0.14; N -0.76 -0.02 -0.14; In -0.64 1.56 1.35; Zn -1.22 -1.87 -0.74; In 1.70 -0.75 -1.52; Ga 1.43 -1.05 1.77; In -1.16 1.35 -1.82; O 0.49 0.29 2.66; O 0.98 1.16 -2.51; O -0.27 2.95 -0.30; O 0.17 -1.94 -2.39; O 2.41 -1.91 0.32", "its_own_atoms'_wavenumbers_cm⁻¹": [759, 588, 566, 453, 345, 202], "highest_filled_Kohn–Sham_level,_where_it's_over_the_valence_edge_and_lies_at_the_defect,_from_the_conduction_edge_eV": {"r²SCAN": -0.76, "HSE06": -1.67, "DD-PBE0": -2.42, "HISS": -2.51, "HSE06, relaxed": -1.63}, "formation_energy_eV": {"r²SCAN": 5.45, "HSE06": 5.47, "DD-PBE0": 5.82, "HISS": 6.08, "HSE06, relaxed": 5.53}, "of_which_the_images'_correction_in_r²SCAN_eV": 0.08, "to_add_for_a_free_energy_eV": {"against": "1 bar of N₂ and 0.2 bar of O₂", "100 °C": -0.05}}, {"charge": "0", "starting_structures": "7, of which 1 shared their charge with a band, or had no bond to hold it", "its_anions": [{"atom": "N", "its_metals_(and_how_many_O_each_has)": "Zn at 1.99 Å (3 O), In at 2.16 Å (4 O), In at 2.17 Å (5 O)", "Bader_charge_e": -1.13, "spin": 0.77}], "atoms_with_at_least_0.1_of_the_hole's_spin": [{"atom": "N", "its_metals_(and_how_many_O_each_has)": "Zn at 1.99 Å (3 O), In at 2.16 Å (4 O), In at 2.17 Å (5 O)", "Bader_charge_e": -1.13, "spin": 0.77, "is_the_defect's_own_atom": true}], "from_the_chosen_site_Å": 0.21, "film's_change": {"furthest_move": "In by 0.14 Å"}, "atoms_within_3.5_Å_xyz": "N 0.00 0.00 0.00; Zn -0.36 -1.88 -0.54; In 0.36 1.52 1.49; In -0.38 1.39 -1.63; In 2.43 -0.65 -1.05; O -2.30 -1.05 1.54; O 2.88 0.41 0.69; O 1.00 -1.87 -2.11; O 0.59 2.99 -0.08; O 1.76 1.17 -2.21; O -2.57 1.27 -1.19; O 1.30 0.21 2.90; O -2.28 -1.88 -1.27; Ga 2.46 -0.96 2.04; In -3.09 0.90 0.93; O -1.73 2.24 1.85; O -0.80 0.22 -3.28; O 2.59 -2.22 0.63", "formation_energy_eV": {"r²SCAN": 4.65, "HSE06": 4.72, "DD-PBE0": 4.73, "HISS": 4.82, "HSE06, relaxed": 4.73}}, {"charge": "−1", "starting_structures": "25", "it_is": "a nitride ion", "its_anions": [{"atom": "N", "its_metals_(and_how_many_O_each_has)": "Zn at 1.99 Å (3 O), In at 2.14 Å (5 O), In at 2.15 Å (5 O), In at 2.24 Å (4 O)", "Bader_charge_e": -1.54}], "from_the_chosen_site_Å": 0.43, "film's_change": {"furthest_move": "In by 0.89 Å", "move_over_0.5_Å": "1 In", "bonds_broken": "1 In–O"}, "atoms_within_3.5_Å_xyz": "N 0.00 0.00 0.00; Zn -0.18 -1.93 -0.44; In 0.76 1.40 1.42; In -0.14 1.29 -1.71; In -2.12 0.40 0.60; In 2.56 -0.69 -1.01; O -2.37 1.13 -1.40; O -2.06 -1.50 1.72; O 1.20 -1.96 -2.09; O -1.51 2.04 1.78; O 0.87 2.98 -0.03; O -2.14 -2.04 -1.13; O 1.97 1.14 -2.20; O 3.07 0.34 0.75; O 1.52 0.08 2.93; O -0.56 0.17 -3.40", "its_own_atoms'_wavenumbers_cm⁻¹": [609, 522, 406], "highest_filled_Kohn–Sham_level,_where_it's_over_the_valence_edge_and_lies_at_the_defect,_from_the_conduction_edge_eV": {"r²SCAN": -0.81, "HSE06": -1.68, "DD-PBE0": -2.42, "HISS": -2.44, "HSE06, relaxed": -1.77}, "formation_energy_eV": {"r²SCAN": 4.41, "HSE06": 4.13, "DD-PBE0": 3.81, "HISS": 3.89, "HSE06, relaxed": 4.09}, "of_which_the_images'_correction_in_r²SCAN_eV": 0.09, "to_add_for_a_free_energy_eV": {"against": "1 bar of N₂ and 0.2 bar of O₂", "100 °C": -0.05}}], "between_the_charges'_forms_in_r²SCAN_Å": {"+1 and 0": 0.9, "+1 and −1": 1.1, "0 and −1": 0.3}, "levels_from_the_conduction_edge_eV": {"(+1/−1)": {"r²SCAN": -0.52, "HSE06": -0.67, "DD-PBE0": -1.0, "HISS": -1.09, "HSE06, relaxed": -0.72}, "(+1/0)": {"r²SCAN": -0.8, "HSE06": -0.75, "DD-PBE0": -1.1, "HISS": -1.26, "HSE06, relaxed": -0.8}, "(0/−1)": {"r²SCAN": -0.24, "HSE06": -0.59, "DD-PBE0": -0.91, "HISS": -0.93, "HSE06, relaxed": -0.64}}, "those_levels_over_the_valence_edge_eV": {"(+1/−1)": {"r²SCAN": 0.59, "HSE06": 1.48, "DD-PBE0": 1.9, "HISS": 2.01, "HSE06, relaxed": 1.51}, "(+1/0)": {"r²SCAN": 0.31, "HSE06": 1.4, "DD-PBE0": 1.81, "HISS": 1.84, "HSE06, relaxed": 1.43}, "(0/−1)": {"r²SCAN": 0.87, "HSE06": 1.56, "DD-PBE0": 2.0, "HISS": 2.17, "HSE06, relaxed": 1.59}}, "correlation_energy_U,_the_second_electron's_level_less_the_first's_eV": {"r²SCAN": 0.56, "HSE06": 0.16, "DD-PBE0": 0.19, "HISS": 0.33, "HSE06, relaxed": 0.16}, "stablest_of_these_charges_at_the_conduction_edge,_before_any_hop": {"r²SCAN": "−1", "HSE06": "−1", "DD-PBE0": "−1", "HISS": "−1", "HSE06, relaxed": "−1"}, "those_methods_agree_on_it": true, "formation_energy_of_this_site's_bare_vacancy,_before_any_settling_elsewhere,_by_charge_eV": {"+2": {"r²SCAN": 3.01, "HSE06": 2.98, "DD-PBE0": 3.66, "HISS": 3.95, "HSE06, relaxed": 3.15}, "0": {"r²SCAN": 3.7, "HSE06": 3.48, "DD-PBE0": 3.51, "HISS": 3.91, "HSE06, relaxed": 3.49}}, "energy_of_filling_it_from_½N₂,_with_electrons_at_the_conduction_edge_eV": {"from charge 0 to −1": {"r²SCAN": 0.71, "HSE06": 0.65, "DD-PBE0": 0.3, "HISS": -0.02, "HSE06, relaxed": 0.6}, "from charge +2 to −1": {"r²SCAN": 1.4, "HSE06": 1.15, "DD-PBE0": 0.15, "HISS": -0.05, "HSE06, relaxed": 0.94}}, "repeats": [{"method": "Exact exchange with RPA correlation in our DFT code, on r²SCAN's orbitals, with a screening cutoff of 200 eV and at the same k-point and structures. The program warns of so coarse a mesh, but in one InGaZnO₄ cell a 2×2×2 one moved a level and two barriers of vacancies or H by under 0.01 eV (about 1% of a barrier). The gap and the edge are G₀W₀'s, on r²SCAN, with a 2×2×2 mesh and a screening cutoff of 100 eV, and the images' correction is r²SCAN's.", "cell's_gap_eV": 2.42, "level_(+1/−1)_from_the_conduction_edge_eV": -1.06}], "note_on_the_runs": "A run of rough relaxations has up to four, with the time of all and the steps of the longest.", "run_times": ["rough r²SCAN relaxations of a search, in our DFT code, 32 runs (174 atoms): 127 to 1,523 s each on 4 vCPUs (AMD EPYC, Intel Xeon).", "relaxations with a learned potential, and not DFT, 2 runs (174 atoms): 3 to 5 s each on one shared H100.", "r²SCAN relaxation and single point, in our DFT code, 4 runs (174 atoms): 222 to 701 s each on 8 vCPUs (AMD EPYC, Intel Xeon).", "single points in HSE06, DD-PBE0, HISS, with the search for lower states, in our DFT code, 3 runs (174 atoms): 44 to 128 s each on one H100.", "HSE06 relaxation and single point, in our DFT code, 3 runs (174 atoms): 30 to 54 s each on one H100.", "r²SCAN force constants by finite differences, in our DFT code, 3 runs (174 atoms): 218 to 1,318 s each on 8 vCPUs (AMD EPYC, Intel Xeon).", "the molecule N₂ in each method, with its modes, in our DFT code (2 atoms): 248 s on 8 vCPUs (Intel Xeon).", "the molecule O₂ in each method, in our DFT code (2 atoms): 58 s on one H200.", "single point with r²SCAN, then GW, in our DFT code (174 atoms): 43 s on one H200.", "single point with r²SCAN, then the RPA, in our DFT code, 2 runs (174 atoms): 317 to 323 s each on one H100.", "rough r²SCAN relaxations of a search, in our DFT code (174 atoms): 61 s on 8 vCPUs (AMD EPYC).", "single points in HSE06, DD-PBE0, HISS, with the search for lower states, in our DFT code (174 atoms): 40 s on one H200.", "HSE06 relaxation and single point, in our DFT code (174 atoms): 30 s on one H200.", "single points in r²SCAN, HSE06, DD-PBE0, HISS, with the search for lower states, in our DFT code (174 atoms): 136 s on one H200.", "single points in HSE06, with the search for lower states, in our DFT code (174 atoms): 39 s on one H200."]}